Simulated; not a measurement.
{"formula": "CaNi7O12", "space_group": "Im-3", "property": "a calculation that gave no result", "of": {"calculation": "magnetocrystalline anisotropy", "settings": {"functional": "r2SCAN", "self-consistent": false}}, "method": {"name": "magnetocrystalline anisotropy, for the crystal as relaxed in r²SCAN+U (U = 2.4 eV on Ni)", "program": "dft"}, "notes": ["The remaining notes are on the crystal's structure and ground state.", "r²SCAN+U can choose the wrong magnetic order, or give one to a crystal that really has none."], "caution": "The crystal's structure or ground state is in some doubt; see the notes after the results.", "structure": {"cell": {"a": 7.161}, "sites": [["Ca", "2a", 0, 0, 0], ["Ni", "6b", 0, 0.5, 0.5], ["Ni", "8c", 0.25, 0.25, 0.25], ["O", "24g", 0, 0.1789, 0.3116]], "relaxed_in": "r²SCAN+U (U = 2.4 eV on Ni)", "starting_structure": "a calculated one from the Open Quantum Materials Database"}, "ground_state": {"method": "r²SCAN+U", "program": "dft", "energy_above_hull_meV_per_atom": 72, "magnetic_order": "ferromagnetic"}, "notes_on_the_results": {"notes": ["No orbital moments are given, since the spins' response to spin–orbit coupling could not be solved. By its cubic symmetry the crystal has no anisotropy of second order.", "The remaining notes are on the crystal's structure and ground state.", "The Ni ions lie on a symmetry axis and, by a rough count from the net moment, may have their d level partly filled, and no run started from a Jahn–Teller distortion that alternates from ion to ion. So r²SCAN+U could have missed a gap that needs such a distortion, or an order of the orbitals or charges.", "The crystal comes out as a metal with its U, which suits insulators: a U favours moments, and an order of charges or orbitals that would open a gap can be missed."]}, "run_times": {"this_calculation": ["r²SCAN single point with force-theorem magnetic anisotropy, stopped by an error (20 atoms, 6×6×6 k-mesh, spin-polarised): 27 s on 16 vCPUs (AMD EPYC)."]}}